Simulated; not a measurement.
{"formula": "Ca8PdAg2", "space_group": "Cm", "property": "plasma frequency and Fermi velocity", "method": {"name": "r²SCAN", "program": "The DFT code and BoltzTraP2 26.3.1", "known_error": "In our tests on 28 metals, its plasma frequencies missed the measured ones by 13% in the median and were mostly too high, most of all in the magnets Fe and FeSn, at 1.7 and 2.6 times the measured."}, "notes": ["BoltzTraP2 interpolated the bands from 3313 irreducible k-points. The sums over the Fermi surface are at 300 K, without spin–orbit coupling. The plasma frequency is Drude's, unscreened. All electrons are taken to have one mean free path λ, which isn't calculated. Correlations that make electrons heavier are left out."], "structure": {"cell": {"a": 8.843, "b": 13.671, "c": 6.6, "beta": 113.28}, "sites": [["Ca", "2a", 0, 0, 0], ["Ca", "2a", 0.3055, 0, 0.6297], ["Ca", "4b", 0.14, 0.3045, 0.7945], ["Ca", "4b", 0.3663, 0.3733, 0.4038], ["Ca", "4b", 0.436, 0.1308, 0.1769], ["Pd", "2a", 0.6469, 0, 0.0229], ["Ag", "4b", 0.1719, 0.1884, 0.3449]], "relaxed_in": "r²SCAN", "starting_structure": "a calculated one from the Alexandria database"}, "values": {"plasma_frequency_eV": 2.72, "rms_fermi_velocity_1e5_m_per_s": 3.68, "resistivity_times_mean_free_path_1e-16_ohm_m2": 26.2, "lowest_plasma_frequency_eV": 2.28, "highest_plasma_frequency_eV": 3.0, "resistivity_times_mean_free_path_along_best_axis_1e-16_ohm_m2": 23.5, "resistivity_times_mean_free_path_along_worst_axis_1e-16_ohm_m2": 33.8}, "ground_state": {"method": "r²SCAN", "program": "dft", "energy_above_hull_meV_per_atom": 77, "magnetic_order": "none"}, "notes_on_the_results": {"notes": ["The plasma frequency is 3.00 eV along b, 2.83 at 3° from a and 2.28 at 3° from the normal to the ab plane, with a root mean square of 2.72. On their own k-mesh, these sums have 0.70 states per eV and atom at the Fermi level.", "The resistivity times λ is 23.5 × 10⁻¹⁶ Ω m² along b, 23.6 at 9° from a and 33.8 at 9° from the normal to the ab plane, with a harmonic mean of 26.2."]}, "run_times": {"this_property": ["r²SCAN single point with band energies, 11 runs (11 atoms, 150 k-points): from 35 s (bands at 172 k-points) to 3.1 min (bands at 1,200 k-points) on 16 vCPUs (Intel Xeon), summing to 17 min.", "BoltzTraP2, band interpolation and Boltzmann transport, 4 runs (11 atoms, 7 bands): from 3 s (69 irreducible k-points) to 7 s (1,200 irreducible k-points) on 4 vCPUs (Intel Xeon), summing to 16 s.", "BoltzTraP2, band interpolation and Boltzmann transport (11 atoms, 7 bands, 3,313 irreducible k-points): 30 s on 32 vCPUs (AMD EPYC).", "Together these used 4.7 vCPU-hours."]}}